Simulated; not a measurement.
{"material": "Pnma ZrPtGe(001) on Pm-3m BaMoO₃(100)", "family": "joints between two conductors", "design": {"substrate": "BaMoO3", "film": "ZrPtGe", "fit": 1}, "method": "One abrupt interface between two stoichiometric slabs in vacuum, at 0 K, with the film strained to the substrate. Indices are on the axes of each space group's standard setting. Each crystal was relaxed beforehand in r²SCAN+rVV10 in VASP. The learned potential PET-MAD ranked its faces and endings, and with D3 chose the arrangement, and but for magnetic metals and some other magnets set the film's thinning and inner displacements and each slab's far face, which DFT holds as they are. r²SCAN+rVV10 in our DFT code (PAW, 480 eV, dipole correction) relaxed up to 6 Å on each side of the interface, and the same atoms of each slab alone, for up to three pairs of endings. The values are those of the pair with the highest work of separation less the cost of its two cuts, which is the potential's less what the bare slabs gain in DFT.", "check_against_measurements": {"summary": "The works were compared with published values for 30 pairs. The 6 pairs of solid elements, whose values rest on estimated surface energies, were 0.27 J/m² off (root mean square), but the 24 of a metal on a carbide, nitride or boride, mostly measured as liquid drops and then raised by 28% (the median by which the solid metals' calculated surface energies exceed their liquids' measured surface tensions), were 1.3 J/m² too high on average, and their differences hardly beat predicting none (1.15 against 1.26 J/m²). The work functions of 41 faces, nearly all of elements, were 0.31 eV off, and 0.11 eV too low on average. Works between other compounds, and the distance, are unchecked. About a fifth of the library was added after this comparison: most of its magnets, ordered alloys and semimetals, every crystal of over 24 atoms, and those with Pr, Nd or a noble gas.", "properties": {"work of separation": {"bar": "missed, with an error in a change of 1.18 J/m², against a bar of 0.45 and 1.44 for predicting no change", "least_change_taken_as_resolved": "1.45 J/m²"}, "contact potential": {"bar": "missed, with an error in a change of 0.41 eV, against a bar of 0.30 and 0.82 for predicting no change", "least_change_taken_as_resolved": "0.45 eV"}}}, "warnings": ["Nothing tests how far the two crystals would react in time, or whether this interface could be grown. Other faces, endings or oxygen contents can give very different values."], "caution": "Some of these results are doubtful; see the notes after them.", "substrate": {"formula": "BaMoO3", "space_group": "Pm-3m", "lattice_lengths_A": [4.03, 4.03, 4.03], "face": "(100)", "cells_in_the_ending": 1, "outer_planes_before_relaxing": "MoO₂, BaO at 2.0 Å", "on_the_relaxed_bare_face": "each element's outermost atom lies at a depth of 0.0 Å for O, 0.1 Å for Mo and 1.9 Å for Ba", "bare_work_function_eV": 3.24}, "film": {"formula": "ZrPtGe", "space_group": "Pnma", "lattice_lengths_A": [6.677, 3.977, 7.685], "face": "(001)", "cells_in_the_ending": 1, "outer_planes_before_relaxing": "Ge, Zr at 0.5 Å, Zr at 1.5 Å, Ge at 2.0 Å", "on_the_relaxed_bare_face": "each element's outermost atom lies at a depth of 0.0 Å for Ge, 0.6 Å for Zr and 2.5 Å for Pt", "note": "The lattice lengths are the unstrained crystal's, and the bare levels the strained film's.", "bare_work_function_eV": 4.02}, "fit": "3 cells of ZrPtGe(001) on 5 of BaMoO₃(100), with [010] along [010], in 81.2 Å² and 129 atoms; the film is strained by +1.3% and +0.6% in the plane and −0.6% along its normal", "values": {"work_of_separation_J_per_m2": 2.2, "shortest_distance_across_A": 2.09, "contact_potential_eV": 0.78}, "standard_errors": {}, "definitions": {"work_of_separation_J_per_m2": "The energy to part the interface into two relaxed slabs, with the film still strained.", "shortest_distance_across_A": "The shortest distance between an atom of the substrate and one of the film.", "contact_potential_eV": "The film's work function less the substrate's, on the bare faces that join."}, "search": ["the learned potential PET-MAD, with D3's dispersion, relaxed 48 placings of 6 pairs of endings, and has a work of separation of 2.00 J/m² for this one", "BaMoO₃ ends, before relaxing and in one cell of its face, in MoO₂, BaO at 2.0 Å", "ZrPtGe ends, before relaxing and in one cell of its face, in Ge, Zr at 0.5 Å, Zr at 1.5 Å, Ge at 2.0 Å"], "other_endings": ["in the same DFT with ZrPtGe ending in Pt, Pt at 1.0 Å, Ge at 1.4 Å, Zr at 1.9 Å, which ranks 0.25 J/m² behind: contact potential +1.49 eV and work of separation 1.95 J/m², with a bare work function of 4.72 eV for ZrPtGe and Pt–O nearest across (its joined cell's furthest atom, of Zr, moved 1.82 Å; less sure, for a rearranged joined cell and the start of a reaction or of mixing)", "in the same DFT with ZrPtGe ending in Pt, Ge at 0.4 Å, Zr at 0.9 Å, Zr at 1.9 Å, which ranks 0.30 J/m² behind: contact potential +1.28 eV and work of separation 1.88 J/m², with a bare work function of 4.52 eV for ZrPtGe and Pt–O nearest across (its joined cell's furthest atom, of Zr, moved 0.71 Å)"], "bonding": "shortest distance across 2.09 Å (Zr–O, the film's atom first); contacts within 1.17 times their covalent radii and 0.7 Å of both atoms' shortest: Zr–O 9.9 per nm² at 2.09–2.55 Å, Ge–Mo 8.6 per nm² at 2.43–3.09 Å, Zr–Mo 3.7 per nm² at 2.78–3.01 Å", "structure": {"cell_A": [[4.03, 0.0, 0.0], [0.0, 20.15, 0.0], [0.0, 0.0, 35.84]], "symbols": "Ba O Mo O O Ba O Mo O O Ba O Mo O O Ba O Mo O O Ba O Mo O O Ba O Mo O O Ba O Mo O O Ba O Mo O O Ba O Mo O O Ba O Mo O O Ba O Mo O O Ba O Mo O O Ba O Mo O O Ba O Mo O O Ba O Mo O O Pt Pt Ge Zr Zr Ge Pt Pt Ge Zr Zr Ge Pt Pt Ge Zr Zr Ge Pt Pt Ge Zr Zr Ge Pt Pt Ge Zr Zr Ge Pt Pt Ge Zr Zr Ge Pt Pt Ge Zr Zr Ge Pt Pt Ge Zr Zr Ge Pt Pt Ge Zr Zr Ge", "substrate_atoms": 75, "positions_from_the_learned_potential_A": [[0.0, 20.15, 6.64], [2.02, 2.01, 6.56], [2.01, 2.01, 8.57], [0.0, 2.01, 8.55], [2.02, 20.15, 8.55], [4.03, 20.15, 10.6], [2.02, 2.02, 10.6], [2.0, 2.02, 12.61], [4.01, 2.02, 12.6], [2.0, 0.0, 12.61], [3.97, 0.02, 14.68], [1.98, 2.05, 14.59], [1.89, 2.11, 16.64], [3.97, 2.06, 16.53], [1.77, 0.02, 16.7], [0.0, 4.03, 6.64], [2.02, 6.04, 6.56], [2.01, 6.04, 8.57], [0.0, 6.04, 8.55], [2.02, 4.03, 8.55], [4.03, 4.03, 10.6], [2.02, 6.05, 10.6], [2.01, 6.04, 12.59], [4.03, 6.06, 12.56], [2.01, 4.02, 12.52], [4.0, 4.1, 14.74], [2.0, 5.9, 14.43], [2.11, 6.02, 17.11], [0.08, 5.89, 17.18], [2.02, 4.1, 16.68], [0.0, 8.06, 6.64], [2.02, 10.07, 6.56], [2.01, 10.07, 8.57], [0.0, 10.07, 8.55], [2.02, 8.06, 8.55], [4.03, 8.06, 10.6], [2.02, 10.08, 10.6], [2.03, 10.08, 12.62], [0.01, 10.07, 12.6], [2.02, 8.06, 12.58], [0.03, 8.07, 14.74], [2.03, 10.1, 14.51], [2.18, 10.68, 18.29], [0.16, 10.76, 18.16], [2.06, 7.62, 16.28], [0.0, 12.09, 6.64], [2.02, 14.1, 6.56], [2.01, 14.1, 8.57], [0.0, 14.1, 8.55], [2.02, 12.09, 8.55], [4.03, 12.09, 10.6], [2.02, 14.11, 10.6], [2.03, 14.09, 12.62], [0.02, 14.1, 12.62], [2.03, 12.09, 12.59], [0.04, 12.0, 14.82], [2.07, 14.05, 14.6], [2.11, 14.26, 16.65], [0.09, 14.06, 16.62], [1.95, 12.26, 17.02], [0.0, 16.12, 6.64], [2.02, 18.13, 6.56], [2.01, 18.13, 8.57], [0.0, 18.13, 8.55], [2.02, 16.12, 8.55], [4.03, 16.12, 10.6], [2.02, 18.14, 10.6], [2.0, 18.15, 12.62], [4.02, 18.14, 12.63], [2.03, 16.13, 12.64], [0.03, 16.16, 14.64], [1.98, 18.23, 14.72], [2.06, 18.11, 16.74], [4.02, 18.26, 16.88], [2.08, 16.21, 16.51], [0.28, 12.39, 29.28], [2.29, 7.45, 28.5], [2.3, 11.22, 28.7], [0.29, 9.48, 27.93], [0.28, 12.99, 26.78], [2.3, 8.25, 26.21], [2.3, 10.86, 26.08], [0.29, 8.79, 24.9], [0.29, 11.34, 24.52], [2.3, 6.52, 24.03], [2.29, 9.95, 23.0], [0.27, 8.03, 22.53], [0.26, 12.06, 22.08], [2.28, 7.4, 21.23], [2.26, 11.59, 20.64], [0.21, 9.63, 20.14], [0.48, 13.05, 18.57], [2.22, 8.15, 18.82], [0.28, 5.67, 29.28], [2.29, 0.73, 28.5], [2.3, 4.51, 28.7], [0.29, 2.76, 27.93], [0.28, 6.28, 26.78], [2.3, 1.53, 26.21], [2.3, 4.14, 26.08], [0.29, 2.07, 24.9], [0.29, 4.62, 24.52], [2.3, 19.94, 24.02], [2.31, 3.19, 23.02], [0.28, 1.22, 22.57], [0.3, 5.42, 22.13], [2.28, 0.61, 21.17], [2.33, 4.79, 20.59], [0.4, 2.88, 20.44], [0.22, 6.29, 19.27], [2.58, 1.77, 18.99], [0.28, 19.11, 29.28], [2.29, 14.17, 28.5], [2.3, 17.94, 28.7], [0.29, 16.19, 27.93], [0.28, 19.71, 26.78], [2.3, 14.96, 26.21], [2.3, 17.57, 26.08], [0.29, 15.5, 24.9], [0.29, 18.05, 24.52], [2.29, 13.24, 24.03], [2.3, 16.71, 22.92], [0.26, 14.71, 22.54], [0.32, 18.79, 22.06], [2.26, 14.05, 21.2], [2.37, 18.35, 20.29], [0.33, 16.35, 20.32], [0.67, 19.83, 18.53], [2.39, 15.11, 18.98]], "relaxed_positions_A": [[0.0, 20.15, 6.64], [2.02, 2.01, 6.56], [2.01, 2.01, 8.57], [0.0, 2.01, 8.55], [2.02, 20.15, 8.55], [4.03, 20.15, 10.6], [2.02, 2.02, 10.6], [2.02, 1.99, 12.64], [4.03, 1.99, 12.63], [2.01, -0.03, 12.59], [4.01, -0.15, 14.81], [2.02, 1.96, 14.6], [2.0, 1.98, 16.76], [4.02, 1.87, 16.68], [1.76, -0.19, 16.91], [0.0, 4.03, 6.64], [2.02, 6.04, 6.56], [2.01, 6.04, 8.57], [0.0, 6.04, 8.55], [2.02, 4.03, 8.55], [4.03, 4.03, 10.6], [2.02, 6.05, 10.6], [2.02, 6.0, 12.58], [4.03, 6.02, 12.56], [2.02, 3.99, 12.54], [4.04, 4.06, 14.87], [2.01, 5.88, 14.41], [2.09, 5.97, 17.33], [0.07, 5.97, 17.39], [2.04, 4.11, 16.75], [0.0, 8.06, 6.64], [2.02, 10.07, 6.56], [2.01, 10.07, 8.57], [0.0, 10.07, 8.55], [2.02, 8.06, 8.55], [4.03, 8.06, 10.6], [2.02, 10.08, 10.6], [2.03, 10.04, 12.6], [0.01, 10.04, 12.57], [2.02, 8.01, 12.56], [0.05, 8.02, 14.8], [2.03, 9.98, 14.46], [2.11, 11.45, 18.31], [0.1, 11.47, 18.25], [2.08, 7.43, 16.34], [0.0, 12.09, 6.64], [2.02, 14.1, 6.56], [2.01, 14.1, 8.57], [0.0, 14.1, 8.55], [2.02, 12.09, 8.55], [4.03, 12.09, 10.6], [2.02, 14.11, 10.6], [2.03, 14.08, 12.6], [0.02, 14.09, 12.57], [2.03, 12.06, 12.56], [0.05, 11.98, 14.76], [2.04, 14.01, 14.48], [2.1, 14.05, 16.88], [0.08, 13.92, 16.82], [2.09, 12.16, 16.45], [0.0, 16.12, 6.64], [2.02, 18.13, 6.56], [2.01, 18.13, 8.57], [0.0, 18.13, 8.55], [2.02, 16.12, 8.55], [4.03, 16.12, 10.6], [2.02, 18.14, 10.6], [2.02, 18.12, 12.6], [4.03, 18.11, 12.58], [2.02, 16.1, 12.57], [0.05, 16.13, 14.79], [2.02, 18.13, 14.48], [2.09, 18.2, 18.21], [4.08, 18.22, 18.13], [2.07, 15.85, 16.4], [0.13, 12.96, 29.35], [2.14, 8.02, 28.57], [2.14, 11.8, 28.77], [0.13, 10.05, 28.0], [0.13, 13.57, 26.84], [2.15, 8.82, 26.27], [2.15, 11.43, 26.15], [0.13, 9.36, 24.97], [0.13, 11.91, 24.58], [2.15, 7.11, 24.07], [2.15, 10.53, 23.07], [0.14, 8.63, 22.56], [0.12, 12.65, 22.12], [2.15, 7.95, 21.26], [2.13, 12.19, 20.71], [0.13, 10.13, 20.09], [0.09, 13.59, 18.95], [2.15, 8.68, 18.82], [0.13, 6.25, 29.35], [2.14, 1.31, 28.57], [2.14, 5.08, 28.77], [0.13, 3.33, 28.0], [0.13, 6.85, 26.84], [2.15, 2.1, 26.27], [2.15, 4.71, 26.15], [0.13, 2.65, 24.97], [0.13, 5.2, 24.58], [2.13, 20.53, 24.08], [2.15, 3.82, 23.06], [0.09, 1.84, 22.63], [0.17, 5.96, 22.17], [2.07, 1.2, 21.28], [2.21, 5.39, 20.55], [0.26, 3.46, 20.48], [0.14, 6.84, 19.29], [2.41, 2.33, 19.13], [0.13, 19.68, 29.35], [2.14, 14.74, 28.57], [2.14, 18.51, 28.77], [0.13, 16.77, 28.0], [0.13, 20.28, 26.84], [2.15, 15.54, 26.27], [2.15, 18.15, 26.15], [0.13, 16.08, 24.97], [0.13, 18.63, 24.58], [2.14, 13.84, 24.06], [2.14, 17.27, 23.02], [0.13, 15.35, 22.54], [0.12, 19.35, 22.14], [2.15, 14.69, 21.22], [2.14, 18.93, 20.63], [0.1, 17.0, 20.13], [0.56, 20.49, 18.64], [2.1, 15.58, 18.92]], "largest_force_eV_per_A": 0.711}, "notes_on_the_results": {"warnings": ["The joined cell has rearranged, moving an atom of Mo in BaMoO₃ by 2.2 Å, and another search could end elsewhere.", "Relaxation hadn't settled in the joined cell (0.71 eV/Å)."]}, "run_times": ["structure search with the learned potential PET-MAD and D3 (129 atoms): 345 s on 16 vCPUs (AMD EPYC).", "r²SCAN+rVV10 relaxation of a slab in our DFT code, 8 runs (75 to 129 atoms): 560 to 5,902 s each on 16 vCPUs (Intel Xeon).", "r²SCAN+rVV10 single point of a slab in our DFT code, 4 runs (75 to 129 atoms): 381 to 4,539 s each on 16 vCPUs (Intel Xeon).", "r²SCAN+rVV10 relaxation of a slab in our DFT code, 3 runs (54 atoms): 83 to 179 s each on 16 vCPUs (Intel Xeon).", "r²SCAN+rVV10 single point of a slab in our DFT code, 3 runs (54 atoms): 106 to 135 s each on 16 vCPUs (Intel Xeon)."]}